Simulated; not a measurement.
{"formula": "YbPdO3", "space_group": "Cmcm", "property": "band gap", "method": {"name": "HSE06, without phonons or spin–orbit coupling", "program": "dft", "known_error": "In our one test on a magnet of a 4d or 5d metal HSE06's gap was about 2 eV wider than the measured one, and in 44 magnetic insulators of 3d metals it missed by 0.7 eV on average."}, "notes": ["HSE06 with spin–orbit coupling isn't set up here for magnets.", "Spin–orbit coupling, which is left out, splits a partly filled f shell, and may change this gap markedly.", "Coordinates of k are in the reciprocal axes of the conventional cell.", "The remaining notes are on the crystal's structure and ground state.", "r²SCAN binds trivalent Yb too weakly, by about 0.6 eV for each Yb atom beyond its usual error, and divalent YbCl₂ by 0.4, in our tests against measurement. It also puts Yb's filled 4f levels too high, which narrows the gap of a compound of divalent Yb or closes it.", "r²SCAN can give a metal moments that are too large, or that the real one lacks, and can choose the wrong order."], "caution": "Some of these results are doubtful; see the notes after them.", "structure": {"cell": {"a": 3.211, "b": 9.89, "c": 7.112}, "sites": [["Yb", "4c", 0, 0.2504, 0.25], ["Pd", "4a", 0, 0, 0], ["O", "4c", 0, 0.9109, 0.25], ["O", "8f", 0, 0.3589, 0.5535]], "relaxed_in": "r²SCAN", "starting_structure": "a calculated one from the Alexandria database"}, "values": {"band_gap_eV": 0.96, "gap_type": "direct", "valence_top_at": "zone-boundary point k = (0, 1, 0)", "conduction_bottom_at": "zone-boundary point k = (0, 1, 0)", "least_direct_gap_eV": 0.96, "band_gap_with_spin_orbit_eV": null, "sizes_of_the_largest_moments_within_atomic_spheres_μB": {"Yb": 0.98, "Pd": 0.54, "O": 0.2}}, "ground_state": {"method": "r²SCAN", "program": "dft", "energy_above_hull_meV_per_atom": 112, "band_gap_eV": 0.0, "band_gap_with_spin_orbit_eV": 0.0, "magnetic_order": "ferrimagnetic"}, "notes_on_the_results": {"notes": ["Both edges belong to the spin of the negative moments.", "HSE06 can hold up moments and open a false gap in a compound of a 4d or 5d metal that is really a metal, as many ruthenates and molybdates are.", "The structure was relaxed as a metal's, since r²SCAN leaves it no gap.", "The remaining notes are on the crystal's structure and ground state.", "Another structure of this formula, one built by analogy in space group Pnma, lies 46 meV per atom below the crystal.", "With an open 4f shell on Yb, the crystal may really have a gap: in our tests r²SCAN left none in NaYbS₂, to which HSE06 gave 2.2 eV."]}, "run_times": {"this_property": ["HSE06 single point with band energies, 3 runs (10 atoms, 144 k-points, spin-polarised): from 5.1 min (bands at 4 k-points) to 7.0 min (bands at 8 k-points) on 16 vCPUs (AMD EPYC), summing to 18 min.", "PBEsol+U single point, 6 runs (10 atoms, 24 k-points, spin-polarised): 14 to 37 s each on 4 vCPUs (Intel Xeon), summing to 2.4 min.", "PBEsol+U search for the lowest filling of the orbitals (10 atoms, 24 k-points, spin-polarised, light settings): 16 s on 4 vCPUs (Intel Xeon).", "Together these used 5.0 vCPU-hours."]}}